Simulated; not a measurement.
{"fragment": "OH", "formula": "HO", "covered_by": "O*, 12 in the cell, or 10.4 a nm²", "face": "NiSi(111)", "about": "Part of a network of reactions for the thermal atomic layer deposition of NiSi on itself. The slab was cut from the crystal at rev-vdW-DF2's lattice (a = 5.156, b = 3.364, c = 5.600 Å), and is 8.2 Å thick, with its lowest 57% of atoms held and Ni and Si outermost. In rev-vdW-DF2 it had the lowest surface energy, by only 1 to 3%, of 39 endings of 9 low-index faces that aren't polar, each in its smallest cell, at chemical potentials midway between those of the film's equilibria with its two neighbouring solids. In rev-vdW-DF2's tests of this slab with Cl, CO and an adatom, a finer k-mesh than the energies' moved an energy of adsorption by up to 0.01 eV (0.8%), a wider cell (where the site was the same) by 0.009 eV (0.7%), and more held layers by 0.03 eV (2.3%), where the percentages are of those energies' mean size.", "method": "Plane-wave PAW DFT in our DFT code. rev-vdW-DF2 made the structures and vibrations, from starts that learned potentials proposed, and r²SCAN+rVV10, optB88-vdW and RPBE are single points on those structures. optB88-vdW is close kin to rev-vdW-DF2, so their agreement shows little. RPBE has no dispersion, so it binds large fragments too weakly, to the slab and to each other. A star marks what is adsorbed. Energies are electronic, with no zero-point energy unless they say so. PET-MAD ran with D3 dispersion. The slab is Ni42Si48, with its lowest 51 atoms held, in a cell of 1.16 nm² by 25 Å, with a dipole correction. Its k-mesh is 2×2 shifted for structures and 3×3 shifted for energies, which are extrapolated from a Gaussian smearing of 0.2 eV. Each energy had a search for lower electronic states. rev-vdW-DF2's also tested for a magnet, and the other methods have spin only where it found one. In a bond or a structure the slab's atoms are marked (s) and the layer's (l), and z is from the slab's highest atom under the layer alone. Atoms count as bonded within 1.22 times the sum of their covalent radii plus 0.1 Å, and hollows of different stacking aren't told apart. Wavenumbers are with the slab held still, so by the reduced mass the stretch of a bond to one of its atoms is too low, by up to about half where that atom is much the lighter. The layer is held still too, so the stretch of a heavy atom's bond to one of its light atoms can be several times too low. The layer's copies are spectators, and whatever the equation names is added to them. Every structure has that same count, which stay whole on the slab but are arranged anew, and its energy is taken against the layer alone, as its own search arranged it, which needn't be the lowest way. What is added can squeeze the spectators into the rest of a small cell, which can cost more than on a wide face at this coverage. Only a metal atom that is added, bare or in a complex, may bond to spectators, and not if one of its ligands is their like. Any other bond to one counts as another species, and so as another step. Whether such a layer would form, or last at a process's temperature, isn't tested here.", "the_layer_alone_in_rev-vdW-DF2": {"copies_by_their_bonds": {"O to 2 Si": 9, "O to 2 Ni and 1 Si": 1, "O to 1 Ni and 2 Si": 1, "O to 1 Ni and 1 Si": 1}, "it_rebuilds_the_face": "It moves atoms of the slab by up to about 1.8 Å."}, "known_errors": ["Against 9 binding energies of H, O and small molecules on Ru, Rh and Ir, derived from measurements, the mean absolute error was 0.33 eV (29% of the mean size) in rev-vdW-DF2, 0.49 (43%) in r²SCAN+rVV10, 0.33 (29%) in optB88-vdW and 0.29 (25%) in RPBE. In rev-vdW-DF2, all of them were too strong. RPBE's error is mostly that of NH₃ and two alkanes, which it binds too weakly or not at all. In rev-vdW-DF2, 7 differences between them of over 0.2 eV (0.61 on average) were 25% off, and 100% had the right sign. So rev-vdW-DF2 missed our pass mark (0.2 eV and 25%, with differences under 50% off and 85% right in sign). Trends between faces are barely tested. No measured case had a halogen, a precursor or a large ligand, or was on Mo or a compound.", "That check is of clean faces. Among spectators only two values were checked, water's binding among O on Ru and CO's barrier to burning among O on Rh (with 0.44 of a layer, against the measured 0.5), and the mean absolute error was 0.18 eV (20% of the mean size) in rev-vdW-DF2, 0.33 (37%) in r²SCAN+rVV10, 0.18 (21%) in optB88-vdW and 0.27 (30%) in RPBE. These are too few for a pass.", "A lower arrangement may exist. A fragment that is no step's reactant has seldom had such a start.", "Of 161 random states and tops on covered faces, a search twice as long from another seed found one lower by over 0.1 eV for 29 (18%), by 1.12 eV at most, and only a higher one for 25. It found one for 1 of the 2 that had none.", "In 14 random cases with no spin in the narrower cells, VASP's r²SCAN+rVV10 gave the saddles' heights over their two ends within 0.008 eV of this program's on average (1.0% of their mean size), and 0.04 eV at worst."], "search": "The learned potential PET-MAD relaxed 62 starts, and then 80 changes to the lowest. Some were set aside, as it bonded to a spectator (4 starts). Another learned potential relaxed the lowest again. DFT relaxed 3 of the proposed structures.", "reaction": "H2O(g) → OH* + 0.5 H2(g)", "its_energy_eV": {"covered": {"rev-vdW-DF2": -1.28, "r²SCAN+rVV10": -1.41, "optB88-vdW": -1.43, "RPBE": -0.99, "range": "0.44 eV, 34% of their mean size (0.15 eV without RPBE)", "signs": "agree"}, "clean": {"rev-vdW-DF2": -1.39, "r²SCAN+rVV10": -1.57, "optB88-vdW": -1.45, "RPBE": -1.09}}, "rise_from_the_clean_face_eV": {"rev-vdW-DF2": 0.1, "r²SCAN+rVV10": 0.15, "optB88-vdW": 0.02, "RPBE": 0.09, "range": "0.13 eV, of values near zero (0.13 eV without RPBE)", "signs": "too near zero to tell"}, "in_rev-vdW-DF2": {"bonded": "O to 1 Si", "bonded_on_the_clean_face": "O to 1 Si", "bonds_to_the_slab_Å": {"O1–Si(s)": [1.64]}, "own_bonds_Å": {"O1–H2": 0.97}, "bader_charge_e": -0.78, "bader_charges_e": {"O1": -1.37, "H2": 0.59}, "work_function_eV": {"the_layer_alone": 5.92, "with_it": 5.89}, "to_the_nearest_spectators_Å": ["O1–O(l) 2.59", "O1–O(l) 2.68", "H2–O(l) 3.12"], "structure_Å": "O1 0.00 0.00 2.09; H2 0.67 0.66 2.32; Si(s) -0.84 0.19 0.70; O(l) -2.03 -0.97 0.81; O(l) -1.60 1.70 0.78; O(l) 1.80 2.57 0.13"}, "notes_on_the_results": {"doubts": ["OH*, with the layer, moves an atom of the slab by about 2.18 Å, so it doesn't simply lie on the face as that was cut."]}, "run_times": ["a search for a fragment's layers with the learned potential PET-MAD (111 atoms): 2,216 s on 16 vCPUs (AMD EPYC).", "anneals by molecular dynamics, and relaxations with a learned potential, and not DFT (102 atoms): 138 s on one shared H100.", "relaxations with a learned potential, and not DFT, 2 runs (102 to 104 atoms): 2 to 3 s each on one shared H100.", "rev-vdW-DF2 relaxation of a slab in our DFT code, 8 runs (102 to 104 atoms): 75 to 378 s each on 16 vCPUs (AMD EPYC, Intel Xeon).", "rev-vdW-DF2 single point on a slab in our DFT code, with a search for lower electronic states, 6 runs (102 to 104 atoms): 29 to 1,025 s each on 16 vCPUs (AMD EPYC, Intel Xeon).", "a search for a fragment's poses with the learned potential PET-MAD (92 atoms): 193 s on 16 vCPUs (AMD EPYC).", "a search for a fragment's poses among spectators with the learned potential PET-MAD (104 atoms): 1,383 s on 16 vCPUs (Intel Xeon).", "r²SCAN+rVV10 single point on a slab in our DFT code, with a search for lower electronic states, 3 runs (102 to 104 atoms): 125 to 204 s each on 16 vCPUs (AMD EPYC).", "optB88-vdW single point on a slab in our DFT code, with a search for lower electronic states, 3 runs (102 to 104 atoms): 65 to 75 s each on 16 vCPUs (AMD EPYC).", "RPBE single point on a slab in our DFT code, with a search for lower electronic states, 3 runs (102 to 104 atoms): 41 to 56 s each on 16 vCPUs (AMD EPYC).", "rev-vdW-DF2 force constants of an adsorbate by finite differences in our DFT code (104 atoms): 250 s on 16 vCPUs (AMD EPYC)."]}